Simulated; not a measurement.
{"formula": "Sr(XeF2)3(PF6)2", "space_group": "C2/m", "property": "electric field gradients and quadrupole couplings", "method": {"name": "r²SCAN+rVV10", "program": "dft", "known_error": "In our tests on 74 crystals, 83 quadrupole couplings of various elements lay typically 10% from the measured ones, and within 25% four times in five, though small ones can be far off."}, "notes": ["The gradients are for atoms at rest. Vzz is the tensor's principal value of largest size. A coupling is the size of eQVzz/h, for the isotope's tabulated quadrupole moment Q (Stone, IAEA, INDC(NDS)-0833, 2021). A site's number counts its element's sites in the structure's order.", "Spin–orbit coupling is left out, which can move the gradients at and beside Xe. In our tests it moved some heavy elements' by next to nothing, and Bi's in Bi₂Se₃ by over half.", "The remaining notes are on the crystal's structure and ground state.", "The gap of a halide in r²SCAN+rVV10 is typically 25 to 35% too narrow, by our tests.", "With spin–orbit coupling a gap in r²SCAN+rVV10 is usually too narrow, so it needn't be nearer the real one than the gap without."], "caution": "Some of these results are doubtful; see the notes after them.", "values": {"sites": {"Sr": {"Vzz_1e21_V_per_m2": 2.42, "asymmetry": 0.26, "Vzz_axis": "along c (towards a neighbouring F)", "isotope": "87Sr", "quadrupole_coupling_size_MHz": 17.8, "highest_NQR_line_MHz": 2.95}, "P1": {"Vzz_1e21_V_per_m2": 2.94, "asymmetry": 0.55}, "P2": {"Vzz_1e21_V_per_m2": -0.9, "asymmetry": 0.98}, "Xe1": {"Vzz_1e21_V_per_m2": 259, "asymmetry": 0.01, "isotope": "131Xe", "quadrupole_coupling_size_MHz": 715, "highest_NQR_line_MHz": 358}, "Xe2": {"Vzz_1e21_V_per_m2": 254, "asymmetry": 0.0, "isotope": "131Xe", "quadrupole_coupling_size_MHz": 700, "highest_NQR_line_MHz": 350}, "Xe3": {"Vzz_1e21_V_per_m2": 257, "asymmetry": 0.02, "isotope": "131Xe", "quadrupole_coupling_size_MHz": 708, "highest_NQR_line_MHz": 354}, "F1": {"Vzz_1e21_V_per_m2": 22.7, "asymmetry": 0.02}, "F2": {"Vzz_1e21_V_per_m2": 17.6, "asymmetry": 0.11}, "F3": {"Vzz_1e21_V_per_m2": 19.6, "asymmetry": 0.0}, "F4": {"Vzz_1e21_V_per_m2": 18.3, "asymmetry": 0.1}, "F5": {"Vzz_1e21_V_per_m2": 19.2, "asymmetry": 0.01}, "F6": {"Vzz_1e21_V_per_m2": 22.7, "asymmetry": 0.05}, "F7": {"Vzz_1e21_V_per_m2": 22.1, "asymmetry": 0.06}, "F8": {"Vzz_1e21_V_per_m2": 19.3, "asymmetry": 0.07}, "F9": {"Vzz_1e21_V_per_m2": 19.6, "asymmetry": 0.05}, "F10": {"Vzz_1e21_V_per_m2": 24.4, "asymmetry": 0.01}, "F11": {"Vzz_1e21_V_per_m2": 19.0, "asymmetry": 0.05}, "F12": {"Vzz_1e21_V_per_m2": 18.9, "asymmetry": 0.03}}}, "structure": {"cell": {"a": 12.171, "b": 11.883, "c": 10.512, "beta": 99.41}, "sites": [["Sr", "4i", 0.2153, 0, 0.7217], ["P", "4e", 0.25, 0.25, 0], ["P", "4i", 0.2958, 0, 0.4048], ["Xe", "2a", 0, 0, 0], ["Xe", "2b", 0, 0.5, 0], ["Xe", "8j", 0.0551, 0.2381, 0.3324], ["F", "4i", 0.0357, 0, 0.8192], ["F", "4i", 0.1826, 0, 0.4769], ["F", "4i", 0.2147, 0, 0.2686], ["F", "4i", 0.3694, 0, 0.55], ["F", "4i", 0.4047, 0, 0.3396], ["F", "4i", 0.4183, 0, 0.8182], ["F", "8j", 0.08, 0.1508, 0.6335], ["F", "8j", 0.132, 0.2389, 0.0496], ["F", "8j", 0.1888, 0.3088, 0.8713], ["F", "8j", 0.1917, 0.32, 0.304], ["F", "8j", 0.2049, 0.3648, 0.5908], ["F", "8j", 0.2304, 0.1252, 0.9301]], "relaxed_in": "r²SCAN+rVV10", "starting_structure": "a measured one from the Crystallography Open Database"}, "ground_state": {"method": "r²SCAN+rVV10", "program": "dft", "energy_above_hull_meV_per_atom": 0, "magnetic_order": "none"}, "notes_on_the_results": {"notes": ["Where the asymmetry is near 1, Vzz's sign and axis say little.", "The remaining notes are on the crystal's structure and ground state.", "The ground state's band edges weren't searched for again with spin–orbit coupling, so its gap with that may be too wide."]}, "run_times": {"this_property": ["r²SCAN+rVV10 single point with electric field gradients (48 atoms, 60 k-points): 42 s on 16 vCPUs (AMD EPYC)."]}}